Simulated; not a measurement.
{"formula": "FeTa4S8", "space_group": "P6_3/mmc", "property": "relaxed structure and formation energy", "method": {"name": "r²SCAN", "program": "dft", "known_error": "On magnetic metals in our tests, it missed measured formation enthalpies by 0.08 eV per atom and volumes by 2% on average. Its competing phases and elements may have used one too. Put on one zero, their energies agreed within 0.13 meV per atom in nine of ten, but about one magnetic run in fifty ended in another state."}, "notes": ["A learned potential took the relaxation's first steps, and DFT finished it. No distortion of lower symmetry was looked for, except any that an order of spins or orbitals brings, so the crystal may be unstable against one.", "The values with spin–orbit coupling rest on a further run, with no atom moved and the spins started along c. All the others leave it out.", "The hull is built from a list of measured and predicted phases of these elements, in the same method. Most of those were relaxed by a learned potential and then loosely by DFT, which in a few left the potential's cell as it was.", "In our tests the cohesive energies of 22 transition metals missed by 0.4 eV per atom on average, and a compound carries its elements' errors in proportion.", "The states at the Fermi level are averaged over about 0.1 eV.", "A label such as Ta1 counts that element's sites, in the structure's order.", "The formation energy is relative to ferromagnetic bcc Fe, bcc Ta and orthorhombic S₈.", "Our list of phases has no other structure of this formula, so none was compared.", "Without a U, r²SCAN can turn an insulating sulfide or selenide with moments into a metal, as r²SCAN did GaV₄S₈ in our tests, though most such metals had no gap in HSE06 either.", "r²SCAN can give a metal moments that are too large, or that the real one lacks, and can choose the wrong order."], "values": {"formation_energy_eV_per_atom": -1.177, "energy_above_hull_meV_per_atom": 0, "cohesive_energy_eV_per_atom": 5.8, "band_gap_eV": 0.0, "states_at_fermi_level_per_eV_per_atom": 0.37, "unenhanced_sommerfeld_coefficient_mJ_per_K2_per_mol_of_atoms": 0.88, "density_g_per_cm3": 7.29, "volume_Å3_per_atom": 18.16, "magnetic_order": "ferromagnetic", "kind_of_order_is_decided_in_this_method": true, "net_moment_μB_per_formula_unit": 3.33, "formation_energy_with_spin_orbit_eV_per_atom": -1.173, "band_gap_with_spin_orbit_eV": 0.0, "states_at_fermi_level_with_spin_orbit_per_eV_per_atom": 0.37, "dimensions_of_bonding": 3, "is_polar": false, "nearest_neighbours_Å": {"Ta–S": 2.44, "Fe–S": 2.46}, "neighbours": {"Fe": "6 S at 2.46 Å and 2 Ta at 3.07 Å [FeS₆ octahedron, angles 86 to 94°]", "Ta1": "6 S at 2.48 Å, 2 Fe at 3.07 Å and 6 Ta at 3.33 Å [TaS₆ trigonal prism]", "Ta2": "6 S (2 at 2.44 and 4 at 2.50 Å) and 6 Ta (2 at 3.20, 2 at 3.33 and 2 at 3.46 Å) [TaS₆ trigonal prism]", "S1": "3 Ta at 2.44 Å", "S2": "1 Fe at 2.46 Å and 3 Ta (1 at 2.48 and 2 at 2.50 Å)"}, "lowest_mixture_of_other_formulas": [{"formula": "FeTa3S6", "space_group": "P6_322", "share_of_atoms": 0.769, "formation_energy_eV_per_atom": -1.158, "structure_is_from": "the Materials Project"}, {"formula": "TaS2", "space_group": "P6_3/mmc", "share_of_atoms": 0.231, "formation_energy_eV_per_atom": -1.2, "structure_is_from": "the Materials Project"}], "energy_above_that_mixture_meV_per_atom": -10}, "structure": {"cell": {"a": 6.66, "c": 12.291}, "sites": [["Fe", "2a", 0, 0, 0], ["Ta", "2b", 0, 0, 0.25], ["Ta", "6h", 0.4936, 0.9872, 0.25], ["S", "4f", "1/3", "2/3", 0.1201], ["S", "12k", 0.1675, 0.335, 0.6239]], "relaxed_in": "r²SCAN", "before_relaxation": {"source": "a calculated one from the Materials Project", "space_group": "P6_3/mmc", "cell": {"a": 6.662, "c": 12.288}, "sites": [["Fe", "2a", 0, 0, 0], ["Ta", "2b", 0, 0, 0.25], ["Ta", "6h", 0.4938, 0.9876, 0.25], ["S", "4f", "1/3", "2/3", 0.1203], ["S", "12k", 0.1675, 0.335, 0.6238]]}}, "notes_on_the_results": {"notes": ["The relaxed crystal is itself among the listed phases, one from the Materials Project, and the Materials Project or the COD lists a sample in its space group.", "A distortion to a lower symmetry shifts atoms by up to 0.03 Å, which is averaged out in the structure that is given. Before that averaging, Fe has 6 S (2 at 2.45 and 4 at 2.47 Å)."]}, "run_times": {"relaxation_and_ground_state": ["r²SCAN single point, 2 runs (26 atoms, spin-polarised): 76 s (32 k-points) and 2.5 min (144 k-points, light settings) on 4 vCPUs (Intel Xeon 6975P-C).", "r²SCAN relaxation, 7 runs (spin-polarised): from 5 s (26 atoms, 180 k-points, 4 steps) to 15 s (52 atoms, 128 k-points, 5 steps) on one H100 GPU, summing to 56 s.", "r²SCAN relaxation (26 atoms, 108 k-points, 7 steps): 46 s on 4 vCPUs (Intel Xeon 6975P-C).", "r²SCAN relaxation (26 atoms, 108 k-points, spin-polarised, 7 steps): 52 s on 16 vCPUs (AMD EPYC).", "r²SCAN single point, 13 runs: from 19 s (26 atoms, 144 k-points, light settings) to 8.3 min (52 atoms, 72 k-points, spin-polarised, light settings) on 4 vCPUs, summing to 28 min.", "r²SCAN single point, 4 runs (52 atoms, spin-polarised, light settings): from 4 s (54 k-points) to 6 s (72 k-points) on one H100 GPU, summing to 21 s.", "r²SCAN single point, 3 runs (spin-polarised, light settings): from 12 s (26 atoms, 75 k-points) to 1.7 min (52 atoms, 72 k-points) on 16 vCPUs (AMD EPYC), summing to 3.6 min.", "r²SCAN single point with band energies (26 atoms, 180 k-points, bands at 109 k-points, spin-polarised): 50 s on 16 vCPUs (AMD EPYC).", "r²SCAN single point with density of states (26 atoms, 63 k-points, 504-point k-mesh for the density of states, spin-polarised): 34 s on 16 vCPUs (AMD EPYC).", "r²SCAN+SOC single point with density of states (26 atoms, 63 k-points, 504-point k-mesh for the density of states): 2.5 min on one H100 GPU.", "Together these used 3.8 vCPU-hours and 3.8 min of an H100."]}}